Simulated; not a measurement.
{"formula": "Ba2BiNiO6", "space_group": "Fm-3m", "property": "magnetic moments under pressure", "method": {"name": "r²SCAN+U (U = 2.4 eV on Ni), from cells of slightly less and more volume with the shape and atoms relaxed, at 0 K", "program": "dft", "known_error": "In our tests of r²SCAN on three strongly magnetic metals, the net moment's fall with pressure was within 12% of the measured one in two of them, but three times too small in YFe₂, and in 29 crystals whose d ln m/d ln V was 1 or more, another meta-GGA found no magnetic order in half, and typically differed by a factor of two in the rest."}, "notes": ["The values leave out spin–orbit coupling.", "The remaining notes are on the crystal's structure and ground state.", "r²SCAN+U can choose the wrong magnetic order, or give one to a crystal that really has none."], "caution": "The crystal's structure or ground state is in some doubt; see the notes after the results.", "structure": {"cell": {"a": 8.214}, "sites": [["Ba", "8c", 0.25, 0.25, 0.25], ["Bi", "4a", 0, 0, 0], ["Ni", "4b", 0.5, 0.5, 0.5], ["O", "24e", 0.2551, 0, 0]], "relaxed_in": "r²SCAN+U (U = 2.4 eV on Ni)", "starting_structure": "a calculated one from the Open Quantum Materials Database"}, "values": {"log_moment_slope_with_log_volume": 2.04, "hydrostatic_bulk_modulus_GPa": 121}, "ground_state": {"method": "r²SCAN+U", "program": "dft", "energy_above_hull_meV_per_atom": 67, "magnetic_order": "ferromagnetic"}, "notes_on_the_results": {"notes": ["With 2% less and more volume (steps of 0.02 in ln V), and the shape and atoms relaxed, in the same magnetic order, the pressure changes by +2.55 and −2.29 GPa, which is a bulk modulus of 121 GPa.", "The integral of the spin density's size, which is 0.20 μB per atom, changes by −4.05% when squeezed and by +4.11% when stretched, so d ln m/d ln V is 2.04. The net moment doesn't change.", "The remaining notes are on the crystal's structure and ground state.", "The crystal comes out as a metal with its U, which suits insulators: a U favours moments, and an order of charges or orbitals that would open a gap can be missed."]}, "run_times": {"this_property": ["r²SCAN+U relaxation in a fixed cell, 3 runs (10 atoms, 9×9×9 k-mesh, spin-polarised): from 8 s to 25 s (both of those: 3 steps) on 16 vCPUs, summing to 55 s."]}}